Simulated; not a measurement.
{"formula": "EuPdP", "space_group": "P6_3/mmc", "property": "shifts of the vibrations at Γ with pressure", "method": {"name": "harmonic modes at Γ, from force constants by displacements in r²SCAN, in cells with 2% less and more volume, with the shape and atoms relaxed, in the same magnetic order", "program": "The DFT code, with our own scripts for the modes and their slopes", "known_error": "In our only test on a metal, Sb, the slope was nearly twice the measured one, while in 14 insulators without moments, half of 62 measured slopes, all under 10 cm⁻¹ per GPa, were met within 0.4."}, "notes": ["A Grüneisen parameter is −d ln ν/d ln V, and a slope is that times the frequency over the bulk modulus, both at zero pressure and 0 K.", "In our tests, two codes' Grüneisen parameters differed by up to 0.15 for lines above 170 cm⁻¹, and mostly by up to 0.4 for those from 90 to 150, and none under 90 was compared. For a line near 90 cm⁻¹ that pressure softens fast, they were −5.9 and −4.4.", "In our tests on 20 non-magnetic metals in r²SCAN, 1.5 times the k-points along each axis changed the highest line's Grüneisen parameter by 3% or less in 18, and by 10 and 14% in the other two.", "The k-points can move a metal's low modes far: in our tests a denser mesh raised one by half in one metal, and made a large imaginary one real in another.", "The remaining notes are on the crystal's structure and ground state.", "r²SCAN puts Eu's filled 4f levels too high, which narrows the gap of a compound of divalent Eu or closes it, and its volume can be 5% too small. It also binds trivalent Eu too weakly, by about 0.6 eV for each Eu atom beyond its usual error, in our test against measurement.", "r²SCAN can choose the wrong magnetic order in a metal."], "caution": "Some of these results are doubtful; see the notes after them.", "values": {"highest_mode_slope_cm-1_per_GPa": 5.7, "highest_mode_gruneisen_parameter": 1.57, "least_gruneisen_parameter_of_modes_from_50_cm-1": -0.2, "modes": [{"frequency_cm-1": 74, "symmetry": "E2u", "allowed_in": "neither Raman nor infrared", "gruneisen_parameter": 2.3, "slope_cm-1_per_GPa": 2.0, "kinetic_energy_and_motion": "Eu 100%"}, {"frequency_cm-1": 83, "symmetry": "E2g", "allowed_in": "Raman", "gruneisen_parameter": 2.3, "slope_cm-1_per_GPa": 2.2, "kinetic_energy_and_motion": "Pd 82%, P 18%"}, {"frequency_cm-1": 98, "symmetry": "B1g", "allowed_in": "neither Raman nor infrared", "gruneisen_parameter": 0.4, "slope_cm-1_per_GPa": 0.4, "kinetic_energy_and_motion": "Pd 98%"}, {"frequency_cm-1": 109, "symmetry": "E1u", "allowed_in": "infrared", "gruneisen_parameter": 2.4, "slope_cm-1_per_GPa": 3.1, "kinetic_energy_and_motion": "Eu 47%, Pd 44%"}, {"frequency_cm-1": 110, "symmetry": "B2u", "allowed_in": "neither Raman nor infrared", "gruneisen_parameter": 1.9, "slope_cm-1_per_GPa": 2.5, "kinetic_energy_and_motion": "Eu 100%"}, {"frequency_cm-1": 112, "symmetry": "A2u", "allowed_in": "infrared", "gruneisen_parameter": -0.2, "slope_cm-1_per_GPa": -0.2, "kinetic_energy_and_motion": "Pd 59%, P 23%, Eu 18%"}, {"frequency_cm-1": 150, "symmetry": "A2u", "allowed_in": "infrared", "gruneisen_parameter": 1.8, "slope_cm-1_per_GPa": 3.2, "kinetic_energy_and_motion": "P 66%, Eu 30%"}, {"frequency_cm-1": 172, "symmetry": "B1g", "allowed_in": "neither Raman nor infrared", "gruneisen_parameter": 0.92, "slope_cm-1_per_GPa": 1.9, "kinetic_energy_and_motion": "P 98%"}, {"frequency_cm-1": 301, "symmetry": "E1u", "allowed_in": "infrared", "gruneisen_parameter": 1.53, "slope_cm-1_per_GPa": 5.5, "kinetic_energy_and_motion": "P 81%, Pd 19%; stretches Pd–P"}, {"frequency_cm-1": 308, "symmetry": "E2g", "allowed_in": "Raman", "gruneisen_parameter": 1.57, "slope_cm-1_per_GPa": 5.7, "kinetic_energy_and_motion": "P 82%, Pd 18%; stretches Pd–P"}], "bulk_modulus_GPa": 85, "percent_change_of_axes_for_1_percent_of_volume": {"a": 0.2, "c": 0.6}}, "structure": {"cell": {"a": 4.145, "c": 8.327}, "sites": [["Eu", "2a", 0, 0, 0], ["Pd", "2c", "1/3", "2/3", 0.25], ["P", "2d", "1/3", "2/3", 0.75]], "relaxed_in": "r²SCAN", "starting_structure": "a calculated one from the Materials Project"}, "ground_state": {"method": "r²SCAN", "program": "dft", "energy_above_hull_meV_per_atom": 0, "magnetic_order": "ferromagnetic", "kind_of_order_is_decided_in_this_method": false}, "notes_on_the_results": {"notes": ["If it's really a metal, free electrons largely hide the infrared lines.", "A separate calculation of its harmonic spectrum, by frozen waves, found no imaginary mode at its own wavevectors.", "The remaining notes are on the crystal's structure and ground state.", "Learned potentials relaxed some other structures of this formula and put them higher, and DFT didn't calculate them, so one may still be lower.", "The magnetic order is undecided, since the lowest states are too close to rank with confidence."]}, "run_times": {"this_property": ["r²SCAN relaxation in a fixed cell, 5 runs (6 atoms, 864 k-points, spin-polarised, 1 step): 10 to 21 s each on 16 vCPUs, summing to 69 s.", "r²SCAN finite-difference Γ-point phonons with their ground state, 3 runs (6 atoms, 864 k-points, spin-polarised): 3.8 to 5.3 min each on 16 vCPUs (Intel Xeon), summing to 13 min.", "Together these used 3.8 vCPU-hours."]}}